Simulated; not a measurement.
{"title": "A matched pair for the selective deposition of Ru: Ru(tmm)(CO)₃, with no inhibitor, on Ru(0001) and on InGaZnO₄", "precursor": "Ru(tmm)(CO)₃ [tricarbonyl(trimethylenemethane)ruthenium]", "co-reactant": "H₂ [hydrogen]", "series": ["Selective deposition: each precursor, with no inhibitor, on two surfaces. The first is bare Ru(0001), and the second is amorphous InGaZnO₄ with 6.9 OH per nm²", "Selective deposition: Ru(tmm)(CO)₃ [tricarbonyl(trimethylenemethane)ruthenium], with no inhibitor, on two surfaces. The first is bare Ru(0001), and the second is each member in turn"], "method": "Plane-wave PAW DFT, on periodic slabs. Learned potentials quenched any glass and proposed the poses and paths, and r²SCAN+rVV10 refined the lowest, so it gives the structures, bond lengths and charges. The other functionals' energies are single points on those structures, with hybrids only where the slab has a gap. A lower pose or path may exist, and only a few sorts of first reaction were searched.", "known_errors": "Such calculations failed our test of whether they predict a measured selectivity. A kinetic rule, which we fixed beforehand, turned their energies into a call of growth on one surface, on the other, or with no selectivity. It was right for 22 of 50 published cases (44%), where always saying “no selectivity” is right for 25. Of the 25 selective cases it got 6 and had 3 backwards, and it called 9 of the other 25 selective. Where all the functionals agreed it was right for 19 of 38. On 24 further cases it got 11, as does that same guess. This tests the slabs, the energies and that rule together, and says nothing of any one energy's accuracy. The simpler comparisons of rates that are given here weren't tested themselves, and neither they nor the methods' agreement should be read as a forecast of whether or where a film grows. Each surface is one small, ideal patch, which is taken to stay as it is. A rate is that of the most reactive site that was found, however scarce, so a face with few such sites can seem as reactive as one with many. Steps, grain boundaries, dirt, later reactions, the precursor's decomposition in the gas and the growth of nuclei are left out, so a ratio of first steps' rates isn't a film's selectivity. This method's transition states missed our check against measurements: r²SCAN+rVV10 put 18 of 19, mostly of small molecules on silicon and metals, lower against the gas than experiments do, and was off by 0.38 eV on average (76% of their mean size, or 3.7 decades in a rate at 250 °C), and rev-vdW-DF2 by 0.30 eV (59%). A second check judged r²SCAN+rVV10's mean errors by pass marks that we fixed beforehand. Its measurements are mostly of small molecules, and its desorptions mostly of weakly bound ones, near 200 K. The 55 free-energy barriers to desorption from metals were 22% off, mostly too high, which passes, but is no better than guessing one value for all (rev-vdW-DF2 was 30% off, mostly too low, and misses). Without Au and Ag r²SCAN+rVV10's error is 32%, which would miss. The 31 on bare oxides and graphite were 18% off, which passes (rev-vdW-DF2 was 29% off, and misses). The 20 prefactors of desorption were 1.5 decades off, mostly too high, which only just passes, but is no better than guessing one value for all. The 16 free-energy barriers to a first reaction on metals were 26% off, mostly too low, which misses (rev-vdW-DF2 was 26% off, mostly too low, and misses). The 14 free-energy barriers to a layer's decomposition on metals were 51% off, mostly too high, which misses, and is no better than guessing one value for all (rev-vdW-DF2 was 50% off, and misses). The worst was four times too high, in a perfect layer that left its fragments no free site, and 3 more layers gave no value. The 10 chances that a precursor reacts at a collision were 4.2 decades off, too high in 8, which misses, and is no better than guessing one value for all (rev-vdW-DF2 was 4.0 decades off, too high in 8, and misses). About half of those references are our estimates from the dose that saturates a face, whereas the calculation is for its best site. The 12 chances that H₂ or CH₄ reacts at a collision with a metal were 1.6 decades off, too high in 12, which passes (rev-vdW-DF2 was 1.0 decades off, too high in 10, and passes). The 43 full layers' densities were 27% off, which misses. On metals the outcome was right for 42 of 43 molecules that react on heating, and 18 of 27 that leave whole, which misses. Another 5 of its slowest cases hadn't ended. No rate was checked for a precursor of Mo, Ru or Hf, on a native oxide, or for any precursor on a layer. The InGaZnO₄ slab isn't in its lowest form. The values here count from the slab as it was prepared, unless they say otherwise.", "definitions": "Energies are electronic ones, in eV, with no zero-point term. A binding energy, a top and a reaction energy count from the surface and the molecule apart, and are negative where they lie lower. A reaction's top is its highest saddle, or what stands in for one, and its products may lie higher still. Its barrier is that top above the whole molecule's bound state, as it's given. No barrier was searched between that state and the gas or a path's start, so the desorption barrier is taken as the binding's size. A reaction's values are those of the site where its path was followed, and its product may lie lower at another. A table of the fastest reaction's rates takes each method's own fastest at each temperature. A star marks what is bound to the surface, and ·H a molecule or ligand that has taken up a hydrogen.", "rates": {"about": "Rates are by transition-state theory, from each named method's energies on r²SCAN+rVV10's structures, with a value for each temperature. The spread is the range of the methods' logarithms. rev-vdW-DF2 and optB88-vdW are close kin, so their agreement shows little. Gases are ideal, with their translation, rigid rotation, symmetry number and spin. Calculated vibrations are r²SCAN+rVV10's harmonic ones, of the whole molecule and of the surface's light atoms that it engages. A small imaginary one counts as real, and any under 50 cm⁻¹ is raised to that. Estimated vibrations come from a rule of ours, which turns a gas's rigid motions into soft vibrations and is fitted to calculated ones, so their prefactors are only typical ones. On 919 calculated states, most of them outside that fit, it misses the free energy's thermal part by 12% on average (about 13-fold in a rate at 280 °C), and by far more with bulky ligands, so it's shifted to match a like calculated state where there is one. Every site is taken to cover 0.2 nm², to match the calculated one, to ignore its neighbours and to trap each molecule that strikes it while it's empty. Desorption follows from that by detailed balance. “At once” marks a constant over kT/h, about 10¹³ s⁻¹, where this theory fails and no spread is given. A reaction's rate is how fast an unreacted site is converted for good, if that were its only reaction. A product can fall back until its by-product leaves, or until a further step uses it up, which is assumed to take a second. Only the time that a site spends unreacted is counted, so a rate can exceed that step's. An H atom that splits off an arriving molecule on a metal is assumed not to return. The rate includes the wait for a molecule, so it can't exceed the collisions, and methods that all reach that limit may still differ on the barrier. Tunnelling, other conformers and a weakly bound molecule's free gliding are left out, so the spread isn't the whole error. These are single steps on an ideal face, and not rates of growth.", "celsius": [150, 250, 350], "pressures_Pa": {"precursor": 10, "co-reactant": 100}}, "surfaces": {"Ru(0001)": {"is": "bare Ru(0001)", "work_function_eV": {"r²SCAN+rVV10": 5.15}}, "InGaZnO₄": {"is": "amorphous InGaZnO₄ with 6.9 OH per nm²", "note": "This is one patch of 1.2 nm² of one glass, whose sites differ from each other and from other patches'.", "slab's_band_edges_from_the_vacuum_eV": {"r²SCAN+rVV10": {"highest_filled": -5.87, "lowest_empty": -3.96}, "HSE06-D3(BJ)": {"highest_filled": -6.7, "lowest_empty": -3.64}}}}, "precursor_on_the_clean_surfaces": {"Ru(0001)": {"cell": "1.01 nm², 64 atoms before the gas, 3×3 k-points and 540 eV", "doubts": ["Some of these results are doubtful; see the notes after them."], "whole_molecule": {"held_by": "10 bonds between its C and the face's Ru, 3 bonds between its Ru and the face's Ru and 1 bond between its O and the face's Ru", "shortest_distances_Å": {"its C to the face's Ru": 2.0, "its Ru to the face's Ru": 2.66, "its O to the face's Ru": 2.19}, "its_most_stretched_bond": "Ru–C, by 61%", "bader_charge_of_the_bound_molecule_e": -1.39, "binding_energy_eV": {"r²SCAN+rVV10": -4.17, "rev-vdW-DF2": -3.54, "optB88-vdW": -3.2, "spread": "0.97 eV (23%)"}, "vibrations": "calculated", "desorption": {"log10_prefactor_per_second_at_250_C": 18.9, "log10_rate_constant_per_second": {"r²SCAN+rVV10": [-32.3, -22.5, -15.8], "rev-vdW-DF2": [-24.7, -16.3, -10.7], "optB88-vdW": [-20.7, -13.1, -8.0], "spread": [11.6, 9.4, 7.8]}}}, "fastest_reaction_by_r²SCAN+rVV10_at_250_C": {"equation": "Ru(tmm)(CO)₃ → C₇H₅O₃Ru* + H*, by C–H scission", "doubts": ["Its top is the highest structure on the lowest way through all that DFT's search calculated, and may be no true saddle.", "Some of these results are doubtful; see the notes after them."], "sort": "scission of one of its C–H bonds", "lengths_at_its_top_Å": {"C–H, parting": 1.57}, "bader_charge_of_the_gas's_atoms_at_its_end_e": -1.74, "barrier_eV": {"r²SCAN+rVV10": 0.26, "rev-vdW-DF2": 0.26, "optB88-vdW": 0.31, "spread": "0.05 eV (19%)"}, "top_eV": {"r²SCAN+rVV10": -3.91, "rev-vdW-DF2": -3.27, "optB88-vdW": -2.89, "spread": "1.02 eV (26%)"}, "reaction_energy_eV": {"r²SCAN+rVV10": -4.55, "rev-vdW-DF2": -3.88, "optB88-vdW": -3.49, "spread": "1.06 eV (23%)"}, "vibrations": "calculated", "log10_prefactor_per_second_at_250_C": 13.1, "notes_on_the_results": {"doubts": ["An approximate top stands in for its transition state, so its rate is rough."]}}, "log10_rate_of_the_fastest_reaction_per_site_per_second": {"r²SCAN+rVV10": [4.2, 4.2, 4.1], "rev-vdW-DF2": [4.2, 4.2, 4.1], "optB88-vdW": [4.2, 4.2, 4.1], "spread": [0.0, 0.0, 0.0]}, "other_reactions": [{"equation": "Ru(tmm)(CO)₃ → Ru(tmm)(CO)₂* + CO*", "doubts": ["Some of these results are doubtful; see the notes after them."], "r²SCAN+rVV10": {"top_eV": -3.94, "reaction_energy_eV": -4.26}, "notes_on_the_results": {"doubts": ["At 250 °C its product mostly falls back.", "Its top has no imaginary vibration among the atoms that were moved, so it's very flat, or needs more of the face to move.", "Its reaction energy is that of a lower form of the product, to which no way was calculated."]}}], "notes_on_the_results": {"doubts": ["The bound molecule has a bond far longer than in the gas (Ru–C, by 61%), so it's only loosely called whole. Its binding, and the barriers that count from it, are those of a molecule that has already opened or partly come apart."]}}, "InGaZnO₄": {"cell": "1.16 nm², 105 atoms before the gas, 1×1 k-points and 540 eV", "whole_molecule": {"held_by": "1 hydrogen bond between its O and the face's H", "shortest_distances_Å": {"its O to the face's H": 2.3}, "bader_charge_of_the_bound_molecule_e": -0.01, "binding_energy_eV": {"r²SCAN+rVV10": -0.82, "rev-vdW-DF2": -0.71, "optB88-vdW": -0.95, "HSE06-D3(BJ)": -0.89, "ωB97M-V": -0.8, "spread": "0.24 eV (29%)"}, "vibrations": "calculated", "desorption": {"log10_prefactor_per_second_at_250_C": 17.1, "log10_rate_constant_per_second": {"r²SCAN+rVV10": [8.7, 10.3, 11.4], "rev-vdW-DF2": [9.9, 11.3, 12.3], "optB88-vdW": [7.1, 9.0, 10.3], "HSE06-D3(BJ)": [7.9, 9.7, 10.8], "ωB97M-V": [8.9, 10.5, 11.5], "spread": [2.8, 2.3, 2.0]}}}, "fastest_reaction_by_r²SCAN+rVV10_at_250_C": {"equation": "O–H* + Ru(tmm)(CO)₃ → O–Ru(CO)₃(tmm·H)*", "doubts": ["Some of these results are doubtful; see the notes after them."], "sort": "addition of the face's O–H to its tmm ligand and its Ru", "lengths_at_its_top_Å": {"O–H, parting": 0.99, "H–C, forming": 1.88, "Ru–O, forming": 2.77}, "bader_charge_of_the_gas's_atoms_at_its_end_e": 0.64, "barrier_eV": {"r²SCAN+rVV10": 1.11, "rev-vdW-DF2": 1.1, "optB88-vdW": 1.1, "HSE06-D3(BJ)": 1.23, "ωB97M-V": 1.34, "spread": "0.24 eV (22%)"}, "top_eV": {"r²SCAN+rVV10": 0.29, "rev-vdW-DF2": 0.39, "optB88-vdW": 0.15, "HSE06-D3(BJ)": 0.34, "ωB97M-V": 0.54, "spread": "0.39 eV (134%)"}, "reaction_energy_eV": {"r²SCAN+rVV10": -0.88, "rev-vdW-DF2": -0.65, "optB88-vdW": -0.93, "HSE06-D3(BJ)": -0.78, "ωB97M-V": -0.88, "spread": "0.28 eV (32%)"}, "vibrations": "calculated", "log10_prefactor_per_second_at_250_C": 12.4, "notes_on_the_results": {"doubts": ["By r²SCAN+rVV10 at 250 °C its product mostly falls back, so its rate rests on the assumed further step, and would be higher if that is quicker.", "Its saddle is very loose, or another motion's.", "A path with a saddle 0.40 eV lower was passed over, for its poorer product or its other stages.", "Its reaction energy is that of a lower form of the product, to which no way was calculated."]}}, "log10_rate_of_the_fastest_reaction_per_site_per_second": {"r²SCAN+rVV10": [-5.2, -6.5, -6.5], "rev-vdW-DF2": [-7.5, -8.7, -8.5], "optB88-vdW": [-4.2, -6.0, -5.6], "HSE06-D3(BJ)": [-6.1, -7.5, -6.9], "ωB97M-V": [-7.9, -6.8, -5.8], "spread": [3.7, 2.7, 2.9]}, "other_reactions": [{"equation": "Ru(tmm)(CO)₃ → Ru(tmm)(CO)₂* + CO", "r²SCAN+rVV10": {"top_eV": 0.67, "reaction_energy_with_the_by_product_in_the_gas_eV": 0.46}}]}}, "co_reactant_on_the_clean_surface": {"Ru(0001)": {"cell": "1.01 nm², 64 atoms before the gas, 3×3 k-points and 510 eV", "doubts": ["Some of these results are doubtful; see the notes after them."], "whole_molecule": {"held_by": "2 bonds between its H and the face's Ru", "shortest_distances_Å": {"its H to the face's Ru": 1.7}, "its_most_stretched_bond": "H–H, by 28%", "bader_charge_of_the_bound_molecule_e": -0.07, "binding_energy_eV": {"r²SCAN+rVV10": -0.68, "rev-vdW-DF2": -0.51, "optB88-vdW": -0.43, "spread": "0.25 eV (37%)"}, "vibrations": "calculated", "desorption": {"log10_prefactor_per_second_at_250_C": 14.7, "log10_rate_constant_per_second": {"r²SCAN+rVV10": [7.1, 8.5, 9.5], "rev-vdW-DF2": [9.1, 10.2, 10.9], "optB88-vdW": [10.1, 11.0, 11.6], "spread": [3.0, 2.5, 2.1]}}}, "fastest_reaction_by_r²SCAN+rVV10_at_250_C": {"equation": "H₂ → H* + H*", "doubts": ["Some of these results are doubtful; see the notes after them."], "sort": "scission of its H–H bond", "lengths_at_its_top_Å": {"H–H, parting": 1.17}, "bader_charge_of_the_gas's_atoms_at_its_end_e": -0.56, "barrier_eV": {"r²SCAN+rVV10": 0.02, "rev-vdW-DF2": 0.03, "optB88-vdW": 0.04, "spread": "0.02 eV"}, "top_eV": {"r²SCAN+rVV10": -0.66, "rev-vdW-DF2": -0.48, "optB88-vdW": -0.38, "spread": "0.28 eV (42%)"}, "reaction_energy_eV": {"r²SCAN+rVV10": -1.38, "rev-vdW-DF2": -1.17, "optB88-vdW": -1.04, "spread": "0.34 eV (25%)"}, "vibrations": "calculated", "notes_on_the_results": {"doubts": ["By r²SCAN+rVV10 at 250 °C its H could return within a second, so its rate holds only if that H is carried off."]}}, "log10_rate_of_the_fastest_reaction_per_site_per_second": {"r²SCAN+rVV10": [6.3, 6.2, 6.2], "rev-vdW-DF2": [6.3, 6.2, 6.2], "optB88-vdW": [6.3, 6.2, 6.2], "spread": [0.0, 0.0, 0.0]}, "notes_on_the_results": {"doubts": ["The bound molecule has a bond far longer than in the gas (H–H, by 28%), so it's only loosely called whole."]}}}, "comparison": {"about": "These are calculated steps on ideal slabs, and no forecast of whether or where a film grows, even where the methods agree. A rule that we built on such steps called 22 of 50 published cases of selective deposition rightly (44%), where always saying “no selectivity” gets 25. What follows comes from the same states as the rates above. The precursor's uptake is how often an empty site gains it for at least a second. Where the bound molecule stays that long, every collision is assumed to count, less any that a calculated saddle before that state turns back. Otherwise it's the collisions times the chance of its likeliest reaction that leaves its central atom there. It has a range where a product can fall back or carry that atom off, or where the whole molecule, if it ignored its neighbours, would fill most sites but leaves within a second, as the further step that uses that state up takes a second or no time. Where r²SCAN+rVV10 has a by-product leave within that second, its calculated exit is the further step, and gives no range.", "log10_of_the_precursor's_uptake_on_Ru(0001)_over_that_on_InGaZnO₄": {"r²SCAN+rVV10": [9.4, "8.3 to 10.7", "7.7 to 10.6"], "rev-vdW-DF2": ["10.3 to 11.7", "9.3 to 12.9", "8.5 to 12.6"], "optB88-vdW": [8.4, "6.9 to 10.2", "6.5 to 9.8"], "spread": [3.3, 2.7, 2.8]}, "at_250_C": "By r²SCAN+rVV10, on Ru(0001) the precursor binds by 4.2 eV and stays, and is assumed to be taken up at every collision, which is an upper limit, as any barrier on its way in is left out. On Ru(0001) its bound state already has a bond far longer than in the gas, and so is partly reacted. On InGaZnO₄ the precursor is taken up by reacting (O–H* + Ru(tmm)(CO)₃ → O–Ru(CO)₃(tmm·H)*), at about 10^-7 s⁻¹, or at about 10^-4 s⁻¹ if that product, which can fall back, is used up at once. On InGaZnO₄ that reaction may have an easier way than the one that is given, so the rate may be too low. Its calculated uptake is at least tenfold faster on Ru(0001) by all 3 methods."}}